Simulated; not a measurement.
{"formula": "V2Fe3Pt4", "space_group": "C2/m", "property": "magnetic ground state among collinear orders", "method": {"name": "r²SCAN", "program": "dft", "known_error": "On metals of V to Ni other than oxides and halides in our tests, it told rightly whether a magnet has a net moment or is an antiferromagnet in 82 of 96, made strong magnets' net moments 14% too large on average, and gave moments to 13 of 22 that have no magnetic order. Its competing phases and elements may have used any of our builds. Put on one zero, their energies agreed within 0.13 meV per atom in nine of ten, but about one magnetic run in fifty ended in another state."}, "notes": ["The moments are spins alone, and a site's is that within a sphere whose radius is about 0.4 of its atom's shortest bond.", "A label such as Fe1 counts that element's sites, in the structure's order.", "The values with spin–orbit coupling rest on a further run, with no atom moved and the spins started along c. All the others leave it out.", "Moments that are too large can reverse the polarisation's sign, as they do in iron.", "r²SCAN puts the magnetic metals Cr, Fe and Co too low in energy beside many of their compounds, so one that has been made can seem unstable, most of all where that element is among its competing phases.", "In our tests r²SCAN made most magnetic metals' net moments too large, a few by over half. A weak moment can be several times too large, and even a large one may not be real."], "caution": "Some of these results are doubtful; see the notes after them.", "values": {"magnetic_order": "ferrimagnetic", "kind_of_order_is_decided_in_this_method": true, "net_moment_μB_per_formula_unit": 6.02, "magnetisation_T": 0.56, "site_moments_μB": {"V": -1.67, "Fe1": 3.22, "Fe2": 3.1, "Pt1": 0.18, "Pt2": 0.2}, "spin_polarisation_at_fermi_level_percent": -14, "with_spin_orbit": {"sizes_of_spin_moments_μB": {"V": 1.66, "Fe": {"from": 3.09, "to": 3.21}, "Pt": 0.18}, "net_spin_moment_μB_per_formula_unit": 6.03}, "without_it_on_the_same_k_points": {"sizes_of_spin_moments_μB": {"V": 1.68, "Fe": {"from": 3.1, "to": 3.21}, "Pt": 0.19}, "net_spin_moment_μB_per_formula_unit": 5.98}, "list_of_orders": [{"order": "the ground state's order (spins opposed in none of the Fe2–Fe2 pairs at 2.60 Å, all of the Fe2–V pairs at 2.62 Å, all at 2.66 Å and all of the Fe1–V pairs at 2.77 Å)", "energy_meV_per_magnetic_atom": 0}, {"order": "spins opposed in all of the Fe2–Fe2 pairs at 2.60 Å, all of the Fe2–V pairs at 2.62 Å, all at 2.66 Å and all of the Fe1–V pairs at 2.77 Å", "energy_meV_per_magnetic_atom": 46}, {"order": "spins opposed in all of the Fe2–Fe2 pairs at 2.60 Å, none of the Fe2–V pairs at 2.62 Å, all at 2.66 Å and all of the Fe1–V pairs at 2.77 Å", "energy_meV_per_magnetic_atom": 99}]}, "structure": {"cell": {"a": 8.556, "b": 3.871, "c": 8.013, "beta": 108.99}, "sites": [["V", "4i", 0.3229, 0, 0.7678], ["Fe", "2a", 0, 0, 0], ["Fe", "4i", 0.3392, 0, 0.4468], ["Pt", "4i", 0.0119, 0, 0.3335], ["Pt", "4i", 0.3357, 0, 0.1109]], "relaxed_in": "r²SCAN", "starting_structure": "a calculated one from the Alexandria database"}, "ground_state": {"method": "r²SCAN", "program": "dft", "energy_above_hull_meV_per_atom": 41}, "notes_on_the_results": {"notes": ["By their coarse meshes of k-points, the list's energies can be several meV off.", "The polarisation is averaged over about 0.1 eV, and is negative since it favours the minority spin.", "Spins are parallel out to 2.60 Å, and opposed in all of the Fe2–V pairs at 2.62 Å and in all at 2.66 Å.", "This is the lowest state found from 29 collinear starts. The list's distances and energies, per V or Fe atom, are from rougher runs with fewer k-points, on the structure relaxed from parallel spins. Some spins of a parallel start turned over by themselves, so there is no relaxed parallel state to compare with. The list leaves out further states, from +111 up."]}}